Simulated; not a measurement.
{"material": "amorphous Al₇₀Mg₃₀ oxynitride with 45% N", "family": "silicate glasses and oxynitrides", "design": {"base": "Al", "second": "Mg", "second_percent": 30, "third": null, "third_percent": 0, "fourth": null, "fourth_percent": 0, "nitrogen": 45}, "nominal_atomic_percent": {"Al": 33.3, "Mg": 14.27, "N": 23.59, "O": 28.83}, "method": "One cell of this glass, which learned potentials quenched from the melt and DFT then relaxed. One cell's values scatter about the glass's. Springs kept the hot anions from pairing. So fast a quench leaves more disorder than a real glass has, and the composition may really crystallise or unmix. VASP then calculated the cells in r²SCAN+rVV10 at one k-point, without spin. A cell counts as relaxed if no force is over 0.15 eV/Å. A learned potential proposes how the ions follow a strain or a field, and directions in which it slides are pinned. That can leave one cell's modulus a fifth too high. The moduli are Voigt's averages, an upper bound. Neighbours are counted within 1.32 times the cation's usual distance to its three nearest anions, and their means are over the cations. The mean bond length averages each kind of bond's median. The formation energy is from the elements' crystals and molecules, whose runs had their own cutoff and k-meshes, with no correction. The electrons' responses are plain r²SCAN's. The spectrum is of independent electrons on a finer mesh, with the empty bands raised by HSE06's shift. Tauc's line is fitted where α is 30,000 to 200,000 per cm, and no gap is given where it ends well below the cells' lowest transitions. The index is at 633 nm, from ε∞ in a finite field, with that spectrum's dispersion.", "check_against_measurements": {"summary": "Against measurements on dense films and bulk glasses of oxides and oxynitrides, this method's mean error, and its root-mean-square error in a change, were: density 1% low and 5% (45 cases); Young's modulus 18% low and 21% (29 cases); index 1% high and 3% (34 cases); dielectric constant κ 3% low and 37% (76 cases); Tauc gap 13% low and 23% (31 cases, and 1 with no value). Over amorphous materials of all sorts, they were 1% high and 2% for 50 bond lengths, and 1% high and 13% for 53 coordination numbers. No formation energy or thermal conductivity was compared.", "properties": {"density": {"bar": "met", "least_change_taken_as_resolved": "12%"}, "Young's modulus": {"bar": "missed, with an error in a change of 21% (23% among films), against a bar of 11% and 64% for predicting no change", "least_change_taken_as_resolved": "26%"}, "refractive index": {"bar": "missed, with an error in a change of 4.1% among films, against a bar of 3.5% and 19% for predicting no change", "least_change_taken_as_resolved": "7%"}, "dielectric constant κ": {"bar": "missed, with an error in a change of 37% (45% among films), against a bar of 15% and 90% for predicting no change", "least_change_taken_as_resolved": "57%"}, "Tauc gap": {"bar": "missed, with an error in a change of 23%, against a bar of 9% and 39% for predicting no change", "least_change_taken_as_resolved": "26%"}, "mean bond length": {"bar": "missed, with an error in a change of 2.7% among films, against a bar of 2% and 22% for predicting no change", "least_change_taken_as_resolved": "4%"}, "mean coordination number": {"bar": "missed, with an error in a change of 13% (15% among films), against a bar of 10% and 69% for predicting no change", "least_change_taken_as_resolved": "17%"}}}, "atoms_in_the_cell": {"Al": 34, "Mg": 15, "N": 24, "O": 30}, "density_g_per_cm3": 3.073, "youngs_modulus_gpa": 170.474, "mean_coordination": 4.306, "mean_bond_length_angstrom": 1.918, "formation_energy_ev_per_atom": -2.247, "static_dielectric_constant": 10.158, "refractive_index": 1.895, "tauc_gap_ev": 3.928, "bulk_modulus_gpa": 116.385, "shear_modulus_gpa": 67.87, "electronic_dielectric_constant": 3.481, "hse06_gap_between_levels_at_gamma_ev": 3.296, "failures": [], "structure_from_the_learned_potential": {"cubic_cell_side_angstrom": 10.439, "positions_angstrom": {"Al": [[0.138, 4.509, 3.879], [7.557, 5.072, 4.752], [1.083, 7.054, 10.05], [2.43, 2.387, 2.897], [5.6, 9.853, 7.307], [1.203, 3.99, 6.751], [6.904, 1.073, 10.439], [3.016, 5.402, 5.475], [8.742, 2.161, 4.672], [3.038, 10.257, 7.628], [7.697, 3.974, 9.872], [7.579, 3.334, 1.991], [7.259, 1.934, 7.416], [6.123, 5.955, 2.377], [5.031, 3.3, 3.646], [4.46, 0.258, 2.043], [5.74, 6.295, 9.952], [5.011, 7.943, 5.085], [0.44, 9.044, 7.786], [6.06, 4.603, 7.504], [9.654, 9.513, 0.935], [0.971, 7.339, 2.602], [2.571, 1.956, 10.294], [9.161, 5.722, 1.202], [1.173, 0.915, 5.597], [7.791, 7.509, 6.393], [8.952, 4.426, 7.067], [10.079, 9.956, 3.492], [8.883, 7.512, 3.196], [4.888, 3.637, 0.744], [3.885, 8.092, 2.726], [3.322, 4.683, 9.009], [8.78, 10.179, 8.93], [4.15, 0.49, 4.758]], "Mg": [[3.654, 2.689, 6.297], [0.224, 1.714, 8.44], [3.085, 5.446, 1.472], [1.867, 9.848, 1.052], [0.409, 4.358, 9.927], [7.095, 8.624, 1.031], [10.302, 6.778, 5.559], [4.742, 1.788, 8.586], [7.04, 0.431, 2.922], [8.666, 7.15, 8.965], [3.361, 7.264, 7.805], [2.241, 8.522, 5.114], [10.02, 2.085, 1.333], [8.597, 10.334, 6.152], [4.723, 9.377, 10.109]], "N": [[6.384, 8.666, 6.132], [6.051, 0.005, 1.154], [0.373, 8.31, 4.097], [6.594, 4.377, 3.285], [3.571, 7.044, 5.835], [1.6, 9.847, 6.599], [8.953, 3.941, 0.839], [6.461, 0.587, 8.602], [0.668, 8.216, 0.993], [4.303, 0.672, 6.592], [1.17, 5.112, 5.298], [10.114, 5.976, 2.763], [8.539, 9.254, 2.601], [5.078, 5.47, 0.977], [7.635, 3.647, 8.056], [2.163, 5.556, 10.104], [3.82, 3.144, 9.81], [6.532, 2.871, 0.487], [9.031, 3.962, 5.132], [3.95, 9.247, 4.168], [9.038, 8.741, 7.374], [5.117, 1.435, 3.485], [3.661, 9.16, 1.336], [9.966, 0.77, 4.833]], "O": [[0.897, 2.44, 10.186], [5.384, 7.205, 3.379], [9.941, 6.165, 10.089], [1.495, 2.236, 6.766], [0.261, 0.268, 1.932], [3.963, 4.014, 4.866], [5.956, 7.955, 10.042], [1.414, 7.687, 8.408], [2.826, 1.283, 1.515], [8.562, 8.787, 10.126], [8.259, 6.821, 4.708], [2.818, 4.503, 7.275], [6.58, 5.572, 6.142], [7.415, 1.499, 5.67], [8.286, 2.02, 2.925], [7.352, 5.708, 9.615], [3.045, 0.622, 9.23], [0.874, 3.209, 2.87], [3.768, 3.569, 2.292], [8.688, 0.824, 0.107], [4.203, 8.987, 8.183], [2.511, 1.423, 4.429], [8.918, 1.146, 7.745], [0.196, 10.199, 9.131], [10.412, 3.97, 7.98], [2.647, 6.789, 2.796], [8.97, 6.2, 7.104], [7.716, 6.703, 1.869], [4.834, 5.639, 8.51], [5.325, 3.056, 7.229]]}}, "structure_relaxed_by_dft": {"cubic_cell_side_angstrom": 10.428, "positions_angstrom": {"Al": [[0.144, 4.511, 3.871], [7.553, 5.077, 4.74], [1.075, 7.043, 10.045], [2.428, 2.38, 2.895], [5.591, 9.833, 7.306], [1.204, 3.973, 6.741], [6.9, 1.069, 0.006], [3.019, 5.394, 5.476], [8.731, 2.165, 4.656], [3.024, 10.241, 7.625], [7.696, 3.972, 9.85], [7.577, 3.328, 1.981], [7.236, 1.939, 7.398], [6.117, 5.951, 2.373], [5.031, 3.294, 3.645], [4.443, 0.249, 2.05], [5.729, 6.292, 9.937], [4.999, 7.931, 5.084], [0.431, 9.038, 7.789], [6.063, 4.604, 7.505], [9.64, 9.515, 0.915], [0.972, 7.335, 2.598], [2.566, 1.954, 10.289], [9.154, 5.72, 1.2], [1.174, 0.911, 5.584], [7.789, 7.504, 6.38], [8.947, 4.429, 7.054], [10.069, 9.953, 3.478], [8.884, 7.516, 3.194], [4.884, 3.631, 0.746], [3.877, 8.073, 2.727], [3.317, 4.674, 8.997], [8.749, 10.168, 8.911], [4.154, 0.49, 4.758]], "Mg": [[3.661, 2.692, 6.306], [0.212, 1.717, 8.44], [3.077, 5.431, 1.478], [1.86, 9.843, 1.02], [0.401, 4.356, 9.912], [7.085, 8.618, 1.033], [10.306, 6.771, 5.559], [4.737, 1.773, 8.576], [7.03, 0.429, 2.922], [8.644, 7.14, 8.953], [3.355, 7.257, 7.807], [2.238, 8.514, 5.108], [10.004, 2.078, 1.33], [8.602, 10.331, 6.14], [4.718, 9.365, 10.106]], "N": [[6.375, 8.648, 6.134], [6.032, 0.006, 1.151], [0.364, 8.303, 4.091], [6.595, 4.369, 3.275], [3.559, 7.043, 5.84], [1.583, 9.832, 6.589], [8.951, 3.936, 0.831], [6.468, 0.577, 8.594], [0.656, 8.209, 0.996], [4.296, 0.673, 6.598], [1.175, 5.105, 5.293], [10.101, 5.973, 2.76], [8.525, 9.253, 2.597], [5.07, 5.462, 0.974], [7.64, 3.639, 8.043], [2.158, 5.548, 10.093], [3.821, 3.137, 9.798], [6.528, 2.869, 0.479], [9.029, 3.966, 5.12], [3.947, 9.236, 4.163], [9.02, 8.738, 7.37], [5.113, 1.43, 3.48], [3.646, 9.138, 1.337], [9.958, 0.784, 4.815]], "O": [[0.895, 2.443, 10.178], [5.375, 7.189, 3.381], [9.922, 6.162, 10.073], [1.497, 2.224, 6.755], [0.263, 0.272, 1.917], [3.97, 4.007, 4.869], [5.953, 7.95, 10.028], [1.413, 7.691, 8.412], [2.833, 1.28, 1.512], [8.542, 8.776, 10.11], [8.257, 6.822, 4.703], [2.82, 4.475, 7.271], [6.587, 5.562, 6.139], [7.409, 1.5, 5.656], [8.283, 2.015, 2.91], [7.33, 5.697, 9.576], [3.025, 0.621, 9.223], [0.873, 3.207, 2.862], [3.766, 3.562, 2.294], [8.68, 0.818, 0.111], [4.193, 8.979, 8.182], [2.506, 1.405, 4.418], [8.903, 1.148, 7.732], [0.185, 10.189, 9.136], [10.402, 3.952, 7.97], [2.64, 6.771, 2.799], [8.975, 6.199, 7.089], [7.709, 6.695, 1.859], [4.826, 5.63, 8.501], [5.345, 3.042, 7.231]]}}, "run_times": ["melt and quench on the learned potential PET-MAD-S 1.6 (with VASP's single points, to correct its pressure), 6 runs (99 to 105 atoms): 6,025 to 10,887 s each on 4 vCPUs (AMD EPYC).", "r²SCAN+rVV10 relaxation in VASP, 6 runs (99 to 105 atoms): 166 to 466 s each on 16 vCPUs (AMD EPYC, Intel Xeon).", "r²SCAN response to a field in VASP, 4 runs (99 to 103 atoms): 452 to 981 s each on 16 vCPUs (AMD EPYC).", "r²SCAN+rVV10 force constants in VASP, 4 runs (99 to 103 atoms): 389 to 682 s each on 16 vCPUs (AMD EPYC, Intel Xeon).", "r²SCAN+rVV10 elastic constants in VASP, 6 runs (99 to 105 atoms): 558 to 1,000 s each on 16 vCPUs (AMD EPYC).", "HSE06 levels in VASP, 4 runs (99 to 103 atoms): 82 to 140 s each on 16 vCPUs (AMD EPYC, Intel Xeon).", "r²SCAN optical spectrum in VASP, 4 runs (99 to 103 atoms): 275 to 404 s each on 16 vCPUs (AMD EPYC, Intel Xeon)."]}